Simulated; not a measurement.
{"material": "amorphous SiO₂/largely crystalline HfO₂ with an oxide layer of 75% La and 25% Ga", "family": "dipole layers between amorphous silica and largely crystalline hafnia", "design": {"dopant": "La", "codopant": "Ga", "share": 25}, "added_cations_1e14_per_cm2": {"Ga": 1.81, "La": 5.44}, "method": "Learned potentials made this structure. NEP89 quenched the two films, and PET-MAD relaxed them, and then, with every mass set to 25 u, melted the middle of the stack at 5000 K, held it at 3200 K for 4.5 ps, cooled it to 1400 K in 9 ps and then to 100 K, and relaxed it. r²SCAN at 500 eV (PAW, Γ point, dipole correction) then relaxed it for up to 12 steps, towards 0.12 eV/Å. Atoms tagged 0 stayed where the potentials put them, and those tagged 2 moved as one body. The undoped stacks' and crystalline oxides' values were calculated beforehand in the DFT code, with the same PAW files. A threshold shift is the vacuum step of a blank, which is the same stack with a layer of HfO₂, less this stack's.", "check_against_measurements": "This method missed its check: for six elements, differences between mean shifts were 0.32 V off, where 0.25 was allowed and predicting no change gives 0.44. That supports a large change's direction, and not its size. The other quantities are unchecked. No measured shift was compared for Ga.", "limits": "There is no silicon channel, gate metal or fixed charge, and the layer was put at the interface by hand. The potentials have no explicit long-range electrostatics. PET-MAD's energies favour large dipoles more than r²SCAN's do, so it probably exaggerates differences between layers. The slab's free faces can set its gap. The melt's height is fixed by an assumed volume for each oxide, which the added thickness mostly repeats.", "note": "This is one small glass. Its step scatters from glass to glass by 0.6 to 1.2 V, depending on the layer, so only the mean of many is a prediction. A state's shares are as the DFT code divides it among the atoms, and another division would give other shares.", "zero_of_the_shifts": "The blank only adds HfO₂ to HfO₂, which should shift nothing, yet its vacuum step lies 0.26 ± 0.05 V from that of the stack with no layer, for an unknown cause. So the zero of these shifts is unsure by about that much, and those from the blank were mostly more negative than the measured ones.", "threshold_shift_of_all_cells_V": {"mean": -0.557, "standard_error": 0.062, "cells": 128, "mean_from_the_stack_with_no_layer": -0.292}, "r2SCAN": {"vacuum_step_hafnia_less_silica_eV": -0.725, "slab_gap_eV": 3.77, "highest_filled_state_shares": {"O": 0.96, "Si": 0.0, "Hf": 0.04, "La": 0.0, "Ga": 0.0}, "lowest_empty_state_shares": {"O": 0.34, "Si": 0.0, "Hf": 0.44, "La": 0.22, "Ga": 0.0}, "threshold_shift_V": -0.977, "largest_force_left_eV_per_angstrom": 0.091, "dopants": {"Ga": {"effective_coordination_number": 4.39, "oxygen_bond_angstrom": 1.896, "share_of_its_oxygens_on_Si": 0.67, "share_of_its_oxygens_on_Hf": 0.44}, "La": {"effective_coordination_number": 5.35, "oxygen_bond_angstrom": 2.45, "share_of_its_oxygens_on_Si": 0.59, "share_of_its_oxygens_on_Hf": 0.53}}, "Si_O_Si_bridges": 39, "oxygens_on_one_Si": 18, "O_O_bonds": 0}, "structure_from_the_learned_potentials": {"cell_angstrom": [10.5, 10.5, 29.0], "elements": "O O O O O Si Si Si Si O Si Si O O O O O O O O Si Si O O Si Si O O O O Si O O Si Si O O Si O O Si Si Si Si O Si O O O O O O Si Si O O O Si O O O O O Si O O O O O Si O O Hf O Hf Hf Hf Hf O O O O O O O O O O O Hf O O O O O O O O O O O O O O Hf Hf Hf O O O O O Hf Hf Hf O O O O O Hf Hf Hf Hf Hf Hf O Hf O Hf Hf O O O O O Hf Hf O O Hf O O O O O O O O O La O O Ga La O Ga La O La O La O La", "tags": "01101001111001001110010101100011110000111111101110000111000000000011100122111121112121122122212112121221121221212121121212212222112211112122211211111111111111111111", "positions_angstrom": [[1.5, 6.109, 8.483], [0.354, 2.717, 11.107], [0.305, 0.187, 11.938], [9.453, 1.032, 5.156], [2.236, 8.612, 11.7], [4.208, 8.184, 6.161], [9.647, 2.476, 5.951], [1.921, 7.218, 10.863], [1.03, 9.382, 12.581], [4.786, 0.731, 11.292], [7.872, 5.106, 9.306], [3.072, 6.487, 8.35], [7.533, 4.379, 7.852], [1.644, 5.94, 11.817], [8.498, 3.562, 5.538], [2.8, 2.696, 7.475], [2.215, 1.544, 9.723], [2.582, 2.106, 15.603], [5.554, 7.966, 11.587], [9.347, 2.106, 7.514], [7.524, 4.675, 6.266], [3.864, 5.676, 15.344], [7.769, 8.031, 7.595], [0.758, 7.659, 15.481], [6.704, 9.218, 7.625], [0.044, 6.707, 8.804], [7.386, 3.046, 15.547], [3.265, 4.152, 5.391], [8.193, 6.123, 5.882], [9.105, 8.671, 5.355], [4.934, 1.873, 12.461], [6.355, 2.685, 12.287], [9.5, 0.654, 9.621], [7.42, 2.533, 11.061], [9.963, 10.041, 5.668], [0.976, 9.902, 5.148], [5.645, 8.907, 6.44], [2.952, 1.328, 8.34], [4.567, 3.009, 10.063], [5.053, 1.918, 16.34], [8.706, 8.012, 12.778], [6.67, 7.831, 10.427], [10.096, 1.33, 10.979], [6.693, 1.798, 16.36], [0.551, 7.659, 10.032], [2.338, 2.895, 5.919], [6.778, 1.613, 9.879], [3.264, 6.812, 9.955], [6.872, 6.323, 9.733], [3.351, 7.867, 7.514], [0.69, 3.065, 5.786], [9.98, 10.101, 7.29], [4.397, 5.188, 6.029], [5.142, 1.534, 9.857], [6.25, 8.904, 9.217], [8.612, 6.575, 13.57], [5.934, 4.643, 5.826], [2.359, 10.478, 5.763], [3.961, 5.355, 7.598], [3.424, 9.337, 5.341], [2.252, 0.192, 7.395], [2.692, 1.472, 5.169], [4.458, 0.77, 8.604], [8.807, 7.499, 6.488], [10.143, 7.243, 7.351], [4.354, 6.725, 5.414], [4.953, 1.036, 13.853], [9.413, 5.662, 9.278], [7.856, 3.955, 10.453], [9.003, 0.622, 8.071], [7.481, 0.161, 7.642], [3.369, 9.734, 16.332], [3.897, 5.065, 23.423], [5.047, 3.314, 23.848], [1.9, 8.582, 19.534], [1.348, 3.523, 16.38], [4.646, 8.182, 16.66], [1.275, 9.625, 15.942], [10.297, 3.324, 23.852], [0.901, 5.143, 17.919], [9.173, 2.973, 19.642], [9.295, 6.449, 18.864], [2.605, 3.322, 23.799], [8.58, 8.204, 16.7], [5.367, 5.065, 22.034], [0.732, 8.549, 17.942], [9.332, 5.33, 16.291], [5.366, 8.567, 22.031], [10.293, 10.323, 23.847], [6.011, 5.096, 19.553], [7.852, 10.321, 23.797], [7.894, 8.571, 21.84], [5.368, 1.568, 22.029], [3.614, 8.015, 18.687], [2.602, 10.318, 23.794], [1.887, 9.705, 13.912], [1.232, 3.224, 20.193], [2.646, 1.574, 21.839], [1.223, 10.358, 20.191], [2.644, 8.572, 21.835], [9.228, 0.358, 19.276], [5.044, 10.317, 23.844], [5.042, 6.815, 23.846], [10.284, 2.765, 17.421], [9.275, 4.454, 18.285], [1.232, 10.323, 22.321], [3.382, 1.213, 17.505], [7.895, 5.069, 21.842], [10.293, 6.82, 23.848], [2.633, 3.016, 18.047], [7.85, 6.824, 23.797], [0.233, 3.575, 14.639], [6.486, 3.318, 22.322], [7.665, 1.628, 19.738], [1.236, 3.324, 22.323], [6.332, 7.03, 20.154], [10.381, 8.214, 12.727], [7.897, 1.573, 21.841], [4.066, 0.128, 19.071], [7.854, 3.321, 23.799], [2.21, 4.819, 19.513], [3.895, 8.566, 23.42], [9.145, 8.57, 23.425], [0.37, 1.547, 19.161], [6.482, 6.817, 22.323], [9.148, 5.07, 23.426], [2.601, 6.822, 23.79], [3.9, 1.567, 23.423], [1.481, 6.742, 20.16], [10.165, 7.03, 17.048], [6.483, 10.319, 22.322], [0.116, 8.572, 22.035], [4.789, 6.135, 16.656], [6.46, 3.282, 20.232], [7.246, 4.83, 17.975], [5.99, 8.496, 15.234], [9.149, 1.572, 23.426], [5.099, 9.049, 19.66], [0.118, 1.576, 22.036], [2.646, 5.067, 21.837], [1.23, 6.821, 22.319], [7.018, 1.744, 17.915], [7.413, 0.541, 15.626], [0.116, 5.071, 22.033], [8.654, 1.718, 11.791], [4.78, 4.418, 14.801], [3.78, 7.145, 14.632], [3.682, 2.874, 12.772], [2.35, 5.127, 15.517], [1.458, 0.584, 17.622], [0.452, 5.845, 13.864], [10.246, 0.146, 15.389], [8.148, 9.25, 13.653], [4.109, 2.6, 14.727], [2.429, 3.565, 10.749], [8.111, 8.071, 11.245], [7.689, 9.234, 15.436], [7.088, 5.351, 15.593], [4.132, 5.015, 19.229], [8.367, 8.552, 19.403], [6.078, 8.72, 17.996], [9.247, 1.778, 14.362], [6.669, 10.252, 20.205], [4.486, 9.034, 13.202]]}, "structure_after_r2SCAN": {"cell_angstrom": [10.5, 10.5, 29.0], "elements": "O O O O O Si Si Si Si O Si Si O O O O O O O O Si Si O O Si Si O O O O Si O O Si Si O O Si O O Si Si Si Si O Si O O O O O O Si Si O O O Si O O O O O Si O O O O O Si O O Hf O Hf Hf Hf Hf O O O O O O O O O O O Hf O O O O O O O O O O O O O O Hf Hf Hf O O O O O Hf Hf Hf O O O O O Hf Hf Hf Hf Hf Hf O Hf O Hf Hf O O O O O Hf Hf O O Hf O O O O O O O O O La O O Ga La O Ga La O La O La O La", "tags": "01101001111001001110010101100011110000111111101110000111000000000011100122111121112121122122212112121221121221212121121212212222112211112122211211111111111111111111", "positions_angstrom": [[1.5, 6.109, 8.483], [0.26, 2.876, 10.845], [0.329, 0.375, 11.82], [9.453, 1.032, 5.156], [2.136, 8.704, 11.646], [4.208, 8.184, 6.161], [9.647, 2.476, 5.951], [1.879, 7.29, 10.83], [0.926, 9.534, 12.477], [4.763, 0.817, 11.259], [7.831, 5.159, 9.293], [3.072, 6.487, 8.35], [7.533, 4.379, 7.852], [1.558, 6.031, 11.781], [8.498, 3.562, 5.538], [2.8, 2.696, 7.475], [2.222, 1.549, 9.723], [2.279, 2.365, 15.421], [5.468, 7.985, 11.547], [9.347, 2.106, 7.514], [7.524, 4.675, 6.266], [3.602, 5.94, 15.234], [7.769, 8.031, 7.595], [0.474, 7.932, 15.312], [6.704, 9.218, 7.625], [0.035, 6.714, 8.798], [7.034, 3.359, 15.27], [3.265, 4.152, 5.391], [8.193, 6.123, 5.882], [9.105, 8.671, 5.355], [4.858, 1.974, 12.42], [6.316, 2.724, 12.269], [9.441, 0.661, 9.616], [7.37, 2.605, 11.029], [9.963, 10.041, 5.668], [0.976, 9.902, 5.148], [5.645, 8.907, 6.44], [2.952, 1.328, 8.34], [4.545, 3.071, 9.97], [4.731, 2.187, 16.195], [8.522, 8.263, 12.667], [6.571, 7.874, 10.379], [10.057, 1.46, 10.887], [6.373, 2.139, 16.141], [0.526, 7.72, 9.971], [2.338, 2.895, 5.919], [6.761, 1.678, 9.845], [3.235, 6.858, 9.947], [6.815, 6.368, 9.692], [3.351, 7.867, 7.514], [0.69, 3.065, 5.786], [9.98, 10.101, 7.29], [4.397, 5.188, 6.029], [5.129, 1.595, 9.816], [6.157, 8.917, 9.161], [8.373, 6.834, 13.453], [5.934, 4.643, 5.826], [2.359, 10.478, 5.763], [3.961, 5.355, 7.598], [3.424, 9.337, 5.341], [2.252, 0.192, 7.395], [2.692, 1.472, 5.169], [4.458, 0.77, 8.604], [8.807, 7.499, 6.488], [10.143, 7.243, 7.351], [4.354, 6.725, 5.414], [4.745, 1.167, 13.808], [9.38, 5.703, 9.285], [7.787, 4.045, 10.469], [9.003, 0.622, 8.071], [7.481, 0.161, 7.642], [3.092, 10.027, 16.211], [3.449, 5.541, 23.18], [4.599, 3.79, 23.605], [1.703, 9.166, 19.284], [1.092, 3.808, 16.259], [4.357, 8.465, 16.513], [0.996, 9.902, 15.762], [9.849, 3.799, 23.609], [0.566, 5.538, 17.714], [8.792, 3.385, 19.457], [8.958, 6.825, 18.697], [2.157, 3.797, 23.556], [8.349, 8.582, 16.603], [4.92, 5.541, 21.791], [0.497, 8.91, 17.725], [9.011, 5.7, 16.101], [4.919, 9.042, 21.789], [9.846, 10.798, 23.604], [5.59, 5.504, 19.246], [7.404, 10.797, 23.555], [7.446, 9.046, 21.597], [4.92, 2.044, 21.786], [3.377, 8.243, 18.452], [2.155, 10.794, 23.552], [1.756, 9.892, 13.804], [0.799, 3.748, 19.958], [2.199, 2.049, 21.597], [0.765, 10.81, 19.966], [2.197, 9.048, 21.592], [8.826, 0.8, 19.039], [4.596, 10.793, 23.602], [4.594, 7.291, 23.604], [9.938, 3.145, 17.232], [8.902, 4.846, 18.088], [0.785, 10.799, 22.079], [3.022, 1.456, 17.35], [7.448, 5.545, 21.6], [9.845, 7.295, 23.605], [2.26, 3.214, 17.903], [7.403, 7.3, 23.555], [-0.02, 3.863, 14.505], [6.038, 3.793, 22.08], [7.269, 2.064, 19.513], [0.788, 3.8, 22.081], [5.888, 7.44, 19.915], [10.199, 8.453, 12.615], [7.449, 2.048, 21.598], [3.394, 0.216, 18.999], [7.406, 3.797, 23.556], [1.803, 5.375, 19.383], [3.447, 9.042, 23.178], [8.698, 9.046, 23.183], [-0.005, 2.002, 18.96], [6.034, 7.293, 22.08], [8.701, 5.545, 23.184], [2.153, 7.298, 23.548], [3.452, 2.043, 23.18], [1.158, 7.292, 19.929], [9.938, 7.35, 16.917], [6.036, 10.794, 22.079], [-0.331, 9.048, 21.793], [4.55, 6.405, 16.526], [6.039, 3.733, 19.985], [6.9, 5.238, 17.74], [5.786, 8.695, 15.102], [8.701, 2.048, 23.184], [4.798, 9.299, 19.474], [-0.329, 2.052, 21.793], [2.198, 5.543, 21.595], [0.783, 7.297, 22.076], [6.73, 2.264, 17.682], [7.136, 0.838, 15.528], [-0.331, 5.547, 21.791], [8.64, 1.844, 11.739], [4.464, 4.684, 14.636], [3.524, 7.408, 14.518], [3.612, 3.014, 12.622], [2.084, 5.418, 15.441], [1.093, 0.916, 17.392], [0.206, 6.081, 13.758], [9.952, 0.356, 15.143], [7.892, 9.494, 13.498], [3.834, 2.834, 14.577], [2.369, 3.663, 10.609], [8.009, 8.244, 11.114], [7.447, 9.535, 15.296], [6.809, 5.724, 15.323], [3.705, 5.351, 18.991], [8.085, 9.018, 19.124], [5.782, 9.159, 17.784], [8.965, 2.085, 14.271], [6.205, 10.728, 19.947], [4.371, 9.206, 13.076]]}, "run_times": ["melt and quench of 2 cells with the learned potential PET-MAD, 64 runs (164 atoms): 2,234 to 7,259 s each on 4 vCPUs (AMD EPYC, Intel Xeon).", "r²SCAN relaxation, 128 runs (164 atoms): 120 to 1,363 s each on 16 vCPUs (AMD EPYC, Intel Xeon).", "HSE06 single point, 4 runs (164 atoms): 431 to 812 s each on 16 vCPUs (AMD EPYC, Intel Xeon)."]}